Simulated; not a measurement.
{"case": "As in place of Si at the interface of C49-TiSi₂(021) on Si(110)", "method": "The results below are calculated by density functional theory, and not measured. Each follows the name of its functional. The learned potential PET-MAD relaxed 305 starting structures. From its lowest and displacements of the best, r²SCAN in our DFT code (PAW, 500 eV, Gaussian smearing of 0.1 eV) relaxed 28 to 0.02 eV/Å on a shifted 3×3 k-mesh, and gave the listed sites' values on 5×5. The slab has a dipole correction. Its two ends are held, at the distance that PET-MAD's relaxation or else the clean cell gave, unless r²SCAN's stress across it was over 0.3 GPa and so reset that. HSE06, also in our DFT code, ran on the whole cell at r²SCAN's structures. Its value is its difference from r²SCAN on 3×3, added to r²SCAN's. Taking that on 2×2 instead moves the energies and shifts that are given by up to 0.01 eV. For 5 of HSE06's sites our DFT code warned that a state with a gap or unpaired electrons might lie lower, which wasn't pursued. Band edges are the bulk crystal's in the same functional, placed in the cell by the potential at its atoms. For the lower density, only each region's lowest site, and any undistorted rival of a distorted one, were relaxed again by r²SCAN in a wider cell, with spin where they had it and values on 2×3. The meshes leave a change of under about 0.03 eV between the densities unresolved. A site has spin only where a moment is given. Nothing has spin–orbit coupling.", "check_against_measurements": "This method failed its check against measurements: r²SCAN missed 14 segregation and partition energies at silicides and germanides by 0.46 eV (root mean square), against 0.28 eV for guessing zero, though nearly all of those rest on one study each and about half weren't at equilibrium. Its shifts at the lowest site missed 22 measured changes in the effective barrier, mostly at unknown densities of dopant, by 0.26 eV, against 0.29 eV for guessing no change, and had the right sign for only 11 of the 15 that were 0.1 eV or more. No measurement tested the segregation energy from the semiconductor's interior, which site is lowest, the barriers themselves, or any value in HSE06 or at the lower density.", "numerical_checks": "In 24 cases at contacts, r²SCAN single points in VASP came within 0.08 eV of our DFT code's for one segregation energy each and any shift, and a finer k-mesh moved those by up to 0.04 eV. A longer search found no lower site for that energy but for a form of Se in Si that only a dense sheet can take. A slab thinner by a fifth moved four dopants' energies at one contact by up to 0.07 eV from the semiconductor's interior and 0.13 eV from the metal's.", "limits": "This is one ordered interface at 0 K, with one dopant atom in each cell. It has no steps, dislocations, vacancies, clusters or second phases, which can dominate a real sample, and nothing tests whether so much of the dopant would dissolve.", "interface": "Calculated figures here are r²SCAN's, unless another method is named. C49-TiSi₂ (space group Cmcm, with a = 3.53, b = 13.52 and c = 3.57 Å before straining) is laid with its (021) face on Si(110), and its [−1 0 0] direction along the semiconductor's [0 0 1]. The semiconductor has r²SCAN's own lattice, and the contact is strained to fit it, by +2.9% along that direction and +0.8% across it. That leaves it under a mean tension of 3.5 GPa, which a relaxed film lacks. That stress lowers a dopant's energy inside the contact by about 0.11 eV for each 5 Å³ that it adds, and does the opposite for one that shrinks the crystal. This orientation was picked because it fits a small cell, and needn't be the one in which a real film grows. The Si ends in a plane of 8 Si. The next plane has 1 Si, and the one over it 3 Si. The bonds from the semiconductor to the contact, up to 1.2 times the sum of the covalent radii, are 12 Si–Ti of 2.58 to 3.14 Å and 5 Si–Si of 2.30 to 2.45 Å. The slab has 29 Å of the semiconductor under 16 Å of the contact. The contact's far face is held on the strained crystal's sites, and is bare. Hydrogen closes every bond of the semiconductor's far face. The learned potential PET-MAD searched over where each crystal ends and how the two lie, with single atoms of Ti and Si added or removed, and r²SCAN relaxed 10 of its lowest structures. The lowest of those was taken. Short anneals with that potential then found no lower arrangement of the same atoms. The search may have missed a lower structure, and kept only abrupt ones, so any mixing or further reaction of the two crystals is left out. The structure wasn't compared with a measured one.", "definitions": "The segregation energy is that of the cell with As on the lowest site found at the interface, less that with it on the lowest found in one side's interior, both in place of Si. It is negative where the dopant prefers the interface, which reaches from about 4.9 Å under the boundary to 3.2 Å over it. The boundary is the height at which Si, below, meets C49-TiSi₂. The energies in sites count from that lowest site at the interface. Every cell is neutral and has one dopant, so in an interior too the dopants form a sheet. Its carriers can pass to the other side, 1 to 2 nm away, so that reference isn't a bulk crystal's at a set Fermi level. The shift is the doped cell's barrier for electrons less the clean cell's, from the electrostatic potential at the deep atoms of each side, so that it includes any band bending in the first 1 to 2 nm. The barrier for holes changes by as much the other way. A barrier lies between the Fermi level and a band edge of bulk Si, and is negative where the Fermi level is in that band. As was also tried in place of Ti or as an interstitial, with DFT only where the potential put that near the lowest. Sites that replace different atoms are compared at the chemical potentials that the crystals Si and TiSi₂ set.", "warnings": ["In r²SCAN the fit leaves C49-TiSi₂ under a mean tension of 3.5 GPa, which can move a misfitting dopant's energy there by tenths of an eV from a relaxed film's.", "Some of these results are doubtful; see the notes after them."], "dopant_density_in_1e14_per_cm2": 1.19, "segregation_energy_eV": {"from the interior of Si": {"r2SCAN": -1.12, "HSE06": -1.21}, "from the interior of C49-TiSi₂": {"r2SCAN": -0.94, "HSE06": -0.94}}, "electron_barrier_shift_eV": {"r2SCAN": -0.13, "HSE06": -0.14}, "lowest_site_at_the_interface": {"relaxed_in": "r2SCAN", "place": "the first atomic layer of Si", "sort": "in place of Si", "height_over_the_boundary_A": -0.7, "neighbours": "3 Si at 2.38 to 2.47 Å and 2 Ti at 2.98 to 3.17 Å", "replaces_atom": 117}, "partition_energy_eV": {"inside C49-TiSi₂ less inside Si": {"r2SCAN": -0.18, "HSE06": -0.27}}, "barriers_eV": {"r2SCAN": {"clean": {"for electrons": 0.41, "for holes": 0.37}, "doped": {"for electrons": 0.28, "for holes": 0.5}}, "HSE06": {"clean": {"for electrons": 0.56, "for holes": 0.59}, "doped": {"for electrons": 0.42, "for holes": 0.73}}}, "at_a_lower_density_in_r2SCAN": {"dopant_density_in_1e14_per_cm2": 0.6, "segregation_energy_eV": {"from the interior of Si": -1.11, "from the interior of C49-TiSi₂": -0.94}, "electron_barrier_shift_eV": -0.06, "neighbours_at_the_interface": "3 Si at 2.39 to 2.48 Å and 2 Ti at 2.96 to 3.15 Å"}, "sites": [{"relaxed_in": "r2SCAN", "place": "the interior of Si", "sort": "in place of Si", "height_over_the_boundary_A": -16.2, "neighbours": "4 Si at 2.43 Å", "replaces_atom": 59, "counts_as_the_interface": false, "energy_eV": {"r2SCAN": 1.12, "HSE06": 1.21}, "raises_the_upper_ends_levels_against_the_lowers_by_eV": {"r2SCAN": 0.49}}, {"relaxed_in": "r2SCAN", "place": "the fifth atomic layer of Si", "sort": "in place of Si", "height_over_the_boundary_A": -8.5, "neighbours": "4 Si at 2.41 to 2.43 Å", "replaces_atom": 95, "counts_as_the_interface": false, "energy_eV": {"r2SCAN": 1.0}, "raises_the_upper_ends_levels_against_the_lowers_by_eV": {"r2SCAN": 0.42}}, {"relaxed_in": "r2SCAN", "place": "the third atomic layer of Si", "sort": "in place of Si", "height_over_the_boundary_A": -4.6, "neighbours": "4 Si at 2.40 to 2.43 Å", "replaces_atom": 119, "counts_as_the_interface": true, "energy_eV": {"r2SCAN": 0.79, "HSE06": 0.79}, "electron_barrier_shift_eV": {"r2SCAN": -0.41, "HSE06": -0.55}}, {"relaxed_in": "r2SCAN", "place": "the first atomic layer of Si", "sort": "in place of Si", "height_over_the_boundary_A": -0.7, "neighbours": "3 Si at 2.41 to 2.47 Å and 1 Ti at 2.62 Å", "replaces_atom": 138, "counts_as_the_interface": true, "energy_eV": {"r2SCAN": 0.13, "HSE06": 0.15}, "electron_barrier_shift_eV": {"r2SCAN": -0.14, "HSE06": -0.16}}, {"relaxed_in": "r2SCAN", "place": "the first atomic layer of Si", "sort": "in place of Si", "height_over_the_boundary_A": -0.7, "neighbours": "3 Si at 2.38 to 2.47 Å and 2 Ti at 2.98 to 3.17 Å", "replaces_atom": 117, "counts_as_the_interface": true, "energy_eV": {"r2SCAN": 0.0, "HSE06": 0.0}, "electron_barrier_shift_eV": {"r2SCAN": -0.13, "HSE06": -0.14}}, {"relaxed_in": "r2SCAN", "place": "the fourth atomic layer of C49-TiSi₂", "sort": "in place of Si", "height_over_the_boundary_A": 2.4, "neighbours": "1 Si at 2.47 Å and 6 Ti at 2.61 to 2.85 Å", "replaces_atom": 167, "counts_as_the_interface": true, "energy_eV": {"r2SCAN": 0.21}, "electron_barrier_shift_eV": {"r2SCAN": 0.01}}, {"relaxed_in": "r2SCAN", "place": "the fourth atomic layer of C49-TiSi₂", "sort": "in place of Si", "height_over_the_boundary_A": 2.5, "neighbours": "1 Si at 2.44 Å and 6 Ti at 2.53 to 2.77 Å", "replaces_atom": 155, "counts_as_the_interface": true, "energy_eV": {"r2SCAN": 0.21}, "electron_barrier_shift_eV": {"r2SCAN": 0.01}}, {"relaxed_in": "r2SCAN", "place": "the interior of C49-TiSi₂", "sort": "in place of Si", "height_over_the_boundary_A": 9.9, "neighbours": "2 Si at 2.47 to 2.49 Å and 6 Ti at 2.61 to 2.80 Å", "replaces_atom": 201, "counts_as_the_interface": false, "energy_eV": {"r2SCAN": 0.94}}, {"relaxed_in": "r2SCAN", "place": "the interior of C49-TiSi₂", "sort": "in place of Si", "height_over_the_boundary_A": 10.2, "neighbours": "4 Si at 2.61 to 2.62 Å and 4 Ti at 2.66 to 2.69 Å", "replaces_atom": 204, "counts_as_the_interface": false, "energy_eV": {"r2SCAN": 0.94, "HSE06": 0.94}}], "change_in_an_electrons_potential_energy": {"about": "In r²SCAN, with the dopant on that lowest site: the median over the other atoms in slices of 4 Å, against the deep atoms of Si.", "height_over_the_boundary_A": [-30, -27, -22, -17, -13, -9, -6, -2, 2, 6, 10, 14, 16], "eV": [0.0, 0.0, 0.0, 0.0, 0.0, 0.0, -0.01, 0.02, 0.13, 0.13, 0.13, 0.13, 0.13]}, "structures": {"about": "Cartesian positions in Å, both relaxed in r²SCAN. The doped one has the lowest site at the interface, and began from PET-MAD's relaxed structure. Atoms count from 1.", "cell": [[7.6993, 5.4442, 0.0], [-7.6993, 5.4442, 0.0], [0.0, 0.0, 60.3723]], "boundary_z": 37.36, "held_atoms": [1, 2, 3, 4, 13, 14, 15, 16, 25, 26, 27, 28, 37, 38, 39, 40, 49, 50, 51, 52, 53, 54, 55, 56, 190, 191, 193, 194, 208, 209, 211, 212, 226, 227, 229, 230], "clean": ["Si -1.937 8.172 7.717", "Si -3.861 4.068 7.717", "Si 7.688 5.440 9.626", "Si -1.936 6.799 9.626", "Si 1.914 2.717 11.548", "Si -0.011 9.523 11.548", "Si 3.839 5.439 13.472", "Si 1.914 1.356 13.472", "Si -1.936 2.718 15.397", "Si 3.839 4.078 15.397", "Si -0.010 5.439 17.322", "Si 5.764 6.801 17.322", "Si 1.913 2.728 7.717", "Si -0.012 9.512 7.717", "Si 3.838 5.440 9.626", "Si 1.913 1.355 9.626", "Si -1.936 2.718 11.548", "Si 3.838 4.078 11.548", "Si -0.011 5.439 13.473", "Si 5.763 6.801 13.472", "Si 1.914 8.162 15.396", "Si -0.011 4.079 15.397", "Si -3.860 5.440 17.321", "Si 1.914 6.800 17.321", "Si 1.913 8.172 7.717", "Si -0.012 4.067 7.717", "Si -3.861 5.440 9.626", "Si 1.913 6.799 9.626", "Si -1.936 8.162 11.548", "Si -3.861 4.078 11.548", "Si 7.688 5.439 13.471", "Si -1.936 6.801 13.472", "Si 1.914 2.718 15.397", "Si -0.011 9.523 15.396", "Si 3.839 5.439 17.322", "Si 1.914 1.357 17.322", "Si -1.937 2.728 7.717", "Si 3.838 4.068 7.717", "Si -0.011 5.440 9.626", "Si 5.763 6.800 9.626", "Si 1.914 8.162 11.548", "Si -0.011 4.078 11.548", "Si -3.861 5.439 13.472", "Si 1.914 6.801 13.472", "Si -1.935 8.162 15.397", "Si -3.860 4.079 15.397", "Si 7.689 5.440 17.320", "Si -1.935 6.801 17.322", "H -1.936 7.305 6.500", "H -3.862 4.935 6.500", "H 1.913 1.861 6.501", "H -0.012 10.379 6.500", "H 1.913 7.305 6.500", "H -0.012 4.935 6.501", "H -1.936 1.861 6.501", "H 3.838 4.935 6.501", "Si 1.914 8.162 19.245", "Si -0.010 4.079 19.248", "Si -3.860 5.440 21.171", "Si 1.915 6.800 21.169", "Si -1.934 8.161 23.096", "Si -3.860 4.079 23.096", "Si 7.689 5.441 25.011", "Si -1.935 6.800 25.022", "Si 1.916 2.719 26.953", "Si -0.009 9.522 26.929", "Si 3.842 5.436 28.877", "Si 1.915 1.363 28.883", "Si -1.944 2.722 30.797", "Si 3.851 4.063 30.800", "Si -1.935 8.162 19.246", "Si -3.860 4.079 19.246", "Si 7.689 5.440 21.167", "Si -1.935 6.800 21.171", "Si 1.915 2.718 23.099", "Si -0.010 9.523 23.089", "Si 3.841 5.439 25.023", "Si 1.915 1.358 25.025", "Si -1.938 2.720 26.947", "Si 3.841 4.078 26.949", "Si -0.011 5.435 28.881", "Si 5.762 6.803 28.871", "Si 1.909 8.163 30.771", "Si -0.017 4.080 30.818", "Si -1.935 2.718 19.246", "Si 3.840 4.079 19.247", "Si -0.010 5.439 21.173", "Si 5.764 6.801 21.171", "Si 1.915 8.162 23.092", "Si -0.010 4.079 23.099", "Si -3.861 5.440 25.021", "Si 1.915 6.799 25.016", "Si -1.934 8.160 26.947", "Si -3.862 4.082 26.947", "Si 7.690 5.448 28.841", "Si -1.933 6.797 28.873", "Si 1.913 2.721 30.821", "Si -0.007 9.532 30.751", "Si 1.915 2.718 19.247", "Si -0.010 9.523 19.244", "Si 3.840 5.439 21.172", "Si 1.915 1.357 21.173", "Si -1.935 2.718 23.096", "Si 3.840 4.078 23.097", "Si -0.010 5.439 25.026", "Si 5.764 6.802 25.021", "Si 1.916 8.160 26.937", "Si -0.010 4.077 26.953", "Si -3.863 5.441 28.875", "Si 1.915 6.795 28.858", "Si -1.920 8.156 30.798", "Si -3.868 4.080 30.800", "Si -0.016 5.416 32.767", "Si -1.931 1.365 32.726", "Si 1.970 8.216 34.485", "Si 0.027 4.072 34.738", "Si -3.828 5.177 36.768", "Si 1.849 7.325 36.621", "Si -3.853 5.446 32.722", "Si 1.914 6.763 32.666", "Si -2.017 8.195 34.639", "Si -3.829 4.114 34.658", "Si 0.054 10.661 36.359", "Si -2.172 6.932 36.632", "Si -0.839 9.582 38.281", "Si 3.836 5.439 32.712", "Si 1.926 1.373 32.760", "Si -1.928 2.738 34.653", "Si 3.776 4.157 34.702", "Si 0.058 5.795 36.368", "Si -1.783 1.261 36.507", "Si -0.927 5.861 38.452", "Si -0.009 0.020 32.652", "Si -1.951 6.802 32.733", "Si 1.923 2.638 34.775", "Si -0.028 9.418 34.446", "Si 3.695 5.748 36.577", "Si -5.761 6.617 36.711", "Si -0.884 2.389 38.343", "Si 3.460 3.811 37.837", "Ti -5.907 4.203 38.712", "Ti -2.708 4.162 39.197", "Si 3.177 4.163 40.140", "Si -0.045 4.115 39.810", "Ti -4.298 4.145 41.910", "Ti -1.010 4.147 42.243", "Si 5.409 4.145 40.952", "Si 4.766 4.153 43.231", "Si 1.624 4.154 42.867", "Si 0.838 9.595 41.258", "Si -0.685 9.585 44.054", "Si -5.241 4.147 44.416", "Ti 1.734 5.842 38.792", "Ti 5.031 5.885 39.145", "Si -4.489 6.006 39.908", "Si -0.051 0.528 39.714", "Ti 3.397 5.990 41.942", "Ti 6.713 5.953 42.242", "Si -2.392 5.982 40.961", "Si -2.950 5.960 43.251", "Si -6.068 5.946 42.853", "Si 0.809 5.967 41.312", "Si -0.700 5.972 44.057", "Si 2.452 5.966 44.427", "Ti 1.697 2.385 38.980", "Ti -2.565 7.814 39.154", "Si 3.210 7.746 39.802", "Si 0.053 7.771 39.653", "Ti -4.312 7.763 41.951", "Ti -0.957 7.783 42.200", "Si -2.394 2.307 40.921", "Si -2.949 2.338 43.232", "Si 1.637 7.789 42.833", "Si 0.769 2.312 41.362", "Si -0.705 2.331 44.064", "Si 2.441 2.332 44.429", "Ti -2.641 4.148 45.071", "Ti 0.670 4.152 45.345", "Si -1.275 9.592 46.350", "Si 3.281 4.152 45.997", "Ti -0.986 4.150 48.174", "Ti 2.315 4.150 48.453", "Si 0.960 9.592 47.187", "Si 0.353 9.594 49.489", "Si 4.948 4.151 49.139", "Si -3.594 4.150 47.578", "Ti 0.708 4.150 51.285", "Ti 3.945 4.150 51.566", "Si -5.113 4.150 50.340", "Si -5.576 4.150 52.676", "Si -1.013 9.594 52.303", "Si -1.942 4.149 50.745", "Si -3.331 4.150 53.500", "Si -0.195 4.150 53.872", "Ti 5.056 5.967 45.069", "Ti 0.673 0.514 45.343", "Si -1.281 5.969 46.355", "Si -4.418 5.962 45.999", "Ti 6.713 5.965 48.174", "Ti -5.383 5.964 48.455", "Si 0.956 5.967 47.187", "Si 0.351 5.966 49.490", "Si -2.754 5.965 49.140", "Si 4.107 5.963 47.577", "Ti 0.708 0.521 51.285", "Ti -3.752 5.963 51.568", "Si 2.586 5.966 50.338", "Si 2.124 5.965 52.676", "Si -1.013 5.965 52.303", "Si 5.756 5.965 50.746", "Si 4.368 5.965 53.500", "Si -0.195 0.521 53.872", "Ti -2.647 7.779 45.061", "Ti 0.677 7.780 45.339", "Si -1.287 2.333 46.361", "Si 3.283 7.781 45.998", "Ti -0.986 7.781 48.173", "Ti 2.317 7.780 48.454", "Si 0.953 2.332 47.187", "Si 0.351 2.336 49.490", "Si -2.751 2.336 49.141", "Si -3.595 7.779 47.579", "Ti 0.707 7.780 51.285", "Ti 3.947 7.779 51.566", "Si 2.587 2.335 50.339", "Si 2.124 2.336 52.676", "Si -1.013 2.336 52.303", "Si -1.943 7.779 50.749", "Si -3.331 7.780 53.500", "Si -0.195 7.780 53.872"], "doped": ["Si -1.937 8.172 7.704", "Si -3.861 4.068 7.704", "Si 7.688 5.440 9.613", "Si -1.936 6.799 9.613", "Si 1.913 2.719 11.534", "Si -0.012 9.524 11.535", "Si 3.838 5.443 13.457", "Si 1.913 1.360 13.458", "Si -1.937 2.723 15.381", "Si 3.838 4.083 15.382", "Si -0.012 5.446 17.306", "Si 5.763 6.807 17.306", "Si 1.913 2.728 7.704", "Si -0.012 9.512 7.704", "Si 3.838 5.440 9.613", "Si 1.913 1.355 9.613", "Si -1.936 2.719 11.534", "Si 3.838 4.079 11.535", "Si -0.012 5.443 13.458", "Si 5.763 6.804 13.458", "Si 1.913 8.167 15.381", "Si -0.012 4.083 15.382", "Si -3.861 5.447 17.305", "Si 1.913 6.807 17.305", "Si 1.913 8.172 7.704", "Si -0.012 4.067 7.705", "Si -3.861 5.440 9.613", "Si 1.913 6.799 9.613", "Si -1.936 8.163 11.534", "Si -3.861 4.080 11.535", "Si 7.688 5.443 13.457", "Si -1.936 6.804 13.458", "Si 1.913 2.723 15.381", "Si -0.012 9.528 15.381", "Si 3.838 5.446 17.305", "Si 1.913 1.363 17.306", "Si -1.937 2.728 7.704", "Si 3.838 4.068 7.704", "Si -0.011 5.440 9.613", "Si 5.763 6.800 9.613", "Si 1.913 8.163 11.534", "Si -0.012 4.080 11.535", "Si -3.861 5.443 13.457", "Si 1.913 6.804 13.458", "Si -1.936 8.167 15.381", "Si -3.861 4.083 15.382", "Si 7.688 5.447 17.303", "Si -1.937 6.807 17.306", "H -1.936 7.305 6.488", "H -3.862 4.935 6.488", "H 1.913 1.861 6.488", "H -0.012 10.379 6.487", "H 1.913 7.305 6.487", "H -0.012 4.935 6.488", "H -1.936 1.861 6.488", "H 3.838 4.935 6.488", "Si 1.913 8.170 19.228", "Si -0.012 4.087 19.231", "Si -3.862 5.450 21.153", "Si 1.913 6.810 21.152", "Si -1.936 8.173 23.077", "Si -3.862 4.091 23.077", "Si 7.687 5.455 24.991", "Si -1.937 6.814 25.002", "Si 1.915 2.735 26.932", "Si -0.011 9.538 26.910", "Si 3.840 5.454 28.856", "Si 1.913 1.381 28.862", "Si -1.943 2.740 30.781", "Si 3.850 4.083 30.778", "Si -1.936 8.170 19.229", "Si -3.862 4.087 19.229", "Si 7.687 5.451 21.149", "Si -1.937 6.811 21.154", "Si 1.913 2.730 23.080", "Si -0.012 9.535 23.071", "Si 3.839 5.453 25.003", "Si 1.913 1.372 25.006", "Si -1.940 2.736 26.928", "Si 3.840 4.094 26.929", "Si -0.012 5.452 28.861", "Si 5.760 6.820 28.853", "Si 1.904 8.182 30.753", "Si -0.019 4.100 30.798", "Si -1.937 2.726 19.229", "Si 3.838 4.087 19.230", "Si -0.012 5.450 21.155", "Si 5.763 6.811 21.154", "Si 1.913 8.174 23.074", "Si -0.012 4.091 23.081", "Si -3.862 5.454 25.000", "Si 1.913 6.813 24.998", "Si -1.936 8.176 26.926", "Si -3.864 4.097 26.925", "Si 7.688 5.465 28.821", "Si -1.934 6.814 28.851", "Si 1.912 2.742 30.797", "Si -0.010 9.553 30.732", "Si 1.913 2.726 19.230", "Si -0.012 9.531 19.227", "Si 3.838 5.450 21.154", "Si 1.913 1.367 21.155", "Si -1.937 2.730 23.078", "Si 3.838 4.090 23.079", "Si -0.012 5.453 25.007", "Si 5.762 6.816 25.004", "Si 1.913 8.176 26.918", "Si -0.012 4.092 26.934", "Si -3.865 5.460 28.849", "Si 1.912 6.812 28.840", "Si -1.922 8.175 30.775", "Si -3.870 4.095 30.770", "Si -0.016 5.435 32.749", "Si -1.932 1.387 32.712", "Si 1.952 8.210 34.484", "Si 0.025 4.104 34.727", "As -3.797 5.230 36.667", "Si 1.864 7.337 36.631", "Si -3.856 5.477 32.678", "Si 1.915 6.780 32.646", "Si -2.028 8.226 34.605", "Si -3.830 4.096 34.569", "Si 0.066 10.647 36.360", "Si -2.100 7.028 36.636", "Si -0.861 9.579 38.284", "Si 3.837 5.459 32.689", "Si 1.919 1.400 32.738", "Si -1.912 2.739 34.659", "Si 3.770 4.188 34.679", "Si 0.062 5.814 36.378", "Si -1.766 1.251 36.512", "Si -0.922 5.844 38.471", "Si -0.009 0.039 32.636", "Si -1.948 6.823 32.709", "Si 1.920 2.671 34.748", "Si -0.028 9.436 34.428", "Si 3.702 5.743 36.572", "Si -5.794 6.678 36.703", "Si -0.878 2.387 38.346", "Si 3.444 3.813 37.841", "Ti -5.956 4.179 38.743", "Ti -2.688 4.166 39.218", "Si 3.173 4.155 40.145", "Si -0.035 4.106 39.826", "Ti -4.297 4.140 41.915", "Ti -1.004 4.141 42.256", "Si 5.411 4.137 40.945", "Si 4.766 4.148 43.229", "Si 1.628 4.147 42.871", "Si 0.832 9.587 41.268", "Si -0.688 9.580 44.057", "Si -5.240 4.142 44.421", "Ti 1.730 5.839 38.801", "Ti 5.025 5.891 39.146", "Si -4.498 5.991 39.914", "Si -0.059 0.518 39.718", "Ti 3.399 5.988 41.941", "Ti 6.709 5.948 42.246", "Si -2.391 5.973 40.966", "Si -2.950 5.953 43.254", "Si -6.069 5.939 42.858", "Si 0.809 5.965 41.318", "Si -0.698 5.968 44.062", "Si 2.453 5.961 44.430", "Ti 1.700 2.370 38.993", "Ti -2.567 7.798 39.146", "Si 3.216 7.747 39.782", "Si 0.047 7.767 39.665", "Ti -4.313 7.753 41.950", "Ti -0.963 7.775 42.210", "Si -2.395 2.308 40.924", "Si -2.949 2.333 43.234", "Si 1.636 7.783 42.837", "Si 0.769 2.300 41.373", "Si -0.704 2.325 44.068", "Si 2.441 2.327 44.434", "Ti -2.642 4.143 45.073", "Ti 0.671 4.147 45.348", "Si -1.277 9.589 46.352", "Si 3.282 4.147 45.999", "Ti -0.986 4.146 48.176", "Ti 2.315 4.147 48.454", "Si 0.958 9.588 47.189", "Si 0.352 9.592 49.490", "Si 4.947 4.148 49.141", "Si -3.594 4.146 47.580", "Ti 0.708 4.150 51.286", "Ti 3.944 4.148 51.567", "Si -5.113 4.148 50.341", "Si -5.576 4.150 52.676", "Si -1.013 9.594 52.304", "Si -1.943 4.147 50.747", "Si -3.331 4.150 53.500", "Si -0.195 4.150 53.872", "Ti 5.054 5.963 45.070", "Ti 0.673 0.509 45.346", "Si -1.282 5.965 46.358", "Si -4.419 5.957 46.001", "Ti 6.713 5.962 48.176", "Ti -5.384 5.961 48.457", "Si 0.956 5.964 47.189", "Si 0.351 5.964 49.491", "Si -2.754 5.963 49.142", "Si 4.106 5.960 47.578", "Ti 0.707 0.519 51.286", "Ti -3.754 5.962 51.570", "Si 2.586 5.964 50.339", "Si 2.124 5.965 52.676", "Si -1.013 5.965 52.304", "Si 5.755 5.964 50.749", "Si 4.368 5.965 53.500", "Si -0.195 0.521 53.872", "Ti -2.649 7.774 45.063", "Ti 0.677 7.777 45.342", "Si -1.288 2.329 46.364", "Si 3.283 7.776 46.001", "Ti -0.987 7.777 48.175", "Ti 2.317 7.778 48.455", "Si 0.952 2.328 47.190", "Si 0.350 2.333 49.493", "Si -2.752 2.333 49.144", "Si -3.596 7.776 47.581", "Ti 0.706 7.778 51.285", "Ti 3.947 7.778 51.568", "Si 2.586 2.333 50.340", "Si 2.124 2.336 52.676", "Si -1.013 2.336 52.304", "Si -1.944 7.777 50.751", "Si -3.331 7.780 53.500", "Si -0.195 7.780 53.872"]}, "notes_on_the_results": {"warnings": ["On some of the other sites r²SCAN's Fermi level reaches a band edge, which limits their shifts.", "In r²SCAN a site about halfway to the interior of Si differs from the like site there by −0.12 eV, so that reference depends on its depth or its neighbours."]}, "run_times": ["r²SCAN relaxation in our DFT code, 29 runs (230 to 231 atoms): 370 to 1,373 s each on 16 vCPUs (AMD EPYC, Intel Xeon).", "search of the dopant's sites with the learned potential PET-MAD (230 atoms): 742 s on 16 vCPUs (Intel Xeon).", "r²SCAN single point in our DFT code, 23 runs (2 to 230 atoms): 3 to 1,016 s each on 16 vCPUs (AMD EPYC).", "r²SCAN single point in our DFT code, 8 runs (230 to 460 atoms): 266 to 767 s each on 32 vCPUs (AMD EPYC).", "run in our DFT code that needed a larger machine (230 atoms): 1,451 s on 16 vCPUs (AMD EPYC).", "HSE06 single point in our DFT code, 6 runs (230 atoms): 430 to 967 s each on 60 vCPUs (AMD EPYC, Intel Xeon).", "HSE06 single point in our DFT code, 6 runs (230 atoms): 227 to 305 s each on 32 vCPUs (AMD EPYC).", "r²SCAN relaxation in our DFT code, 4 runs (460 atoms): 518 to 1,093 s each on 32 vCPUs (AMD EPYC).", "r²SCAN band edges of a bulk crystal in our DFT code, 2 runs (2 atoms): 5 s each on 16 vCPUs (AMD EPYC).", "HSE06 band edges of a bulk crystal in our DFT code (2 atoms): 7 s on 16 vCPUs (AMD EPYC)."]}